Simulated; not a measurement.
{"formula": "ZnV2O4", "space_group": "I4_1/a", "property": "vacancy", "of": {"defect": "V vacancy", "charge": 0}, "method": {"name": "r²SCAN+U (U = 1 eV on V) supercell, relaxed in a fixed cell", "program": "dft"}, "notes": ["Those differ slightly, which adds to the error of any difference between the runs, and can by itself fail a check.", "It is in an antiferromagnetic supercell of 112 atoms that repeats every 11.9 Å.", "With a U, the energy of elemental V has a shift that is fitted to measured formation enthalpies.", "In the compound the chemical potential of V is at most its element's, and wherever it is lower, the vacancy costs less by as much.", "Only the neutral defect was calculated, though in a crystal with a gap a charged one may cost less.", "The remaining notes are on the crystal's structure and ground state.", "In our tests on oxides, the gap in r²SCAN with a U missed measured ones by 0.5 eV on average, and was about as often too wide as too narrow.", "r²SCAN+U can choose the wrong magnetic order, or give one to a crystal that really has none.", "With a U, an order of the d orbitals can distort a crystal far more than it really does."], "structure": {"origin_choice": 2, "cell": {"a": 5.976, "c": 8.332}, "sites": [["Zn", "4a", 0, 0.25, 0.125], ["V", "8d", 0, 0, 0.5], ["O", "16f", 0.0077, 0.0194, 0.7397]], "relaxed_in": "r²SCAN+U (U = 1 eV on V)", "starting_structure": "a measured one from the Crystallography Open Database"}, "values": {"formation_energy_with_its_atom_put_in_its_element_eV": 3.97, "element_as": "V's fitted energy", "change_of_net_moment_muB": 1.0}, "ground_state": {"method": "r²SCAN+U", "program": "dft", "energy_above_hull_meV_per_atom": 0, "magnetic_order": "antiferromagnetic"}, "notes_on_the_results": {"notes": ["Relaxing moves the nearest atoms: 6 O by 0.14 to 0.25 Å outwards.", "The crystal's gap in r²SCAN+U is 1.39 eV, and the vacancy leaves 5.0 empty states in it, about 0.9 eV above the valence band.", "If V's charge in the crystal is +3, as was assumed, its vacancy leaves three holes. A U can hold them on single atoms, so relaxations were started with them on chosen atoms, and with none chosen. In the lowest, they go mainly to 3 V at 3.0 Å from the empty site. The moment within those atoms' spheres is 0.8 μB, against 1.5 in the crystal. Of the three starts, one ended in that state. The start on 2 V at 3.0 Å and 1 V at 5.2 Å ended with them on 3 V at 3.0 Å, 0.04 eV higher, and with a net moment of 3.0 μB in the cell against the lowest's 1.0. The start with none chosen ended with them on 3 V at 3.0 Å, 0.05 eV higher, and with a net moment of 3.0 μB in the cell against the lowest's 1.0. No start put a lone hole on a single anion. Other placements may be lower.", "A learned potential (PET-OMat) gave DFT its first guess, and found no other low minimum by pushing the atoms around this vacancy. Three further starting structures for DFT had a new bond or two between the vacancy's anions. Those gave no clearly lower form. Also relaxed: the same site from a starting structure with bonded anions, 0.07 eV higher (its largest move is O's 0.29 Å).", "The remaining notes are on the crystal's structure and ground state.", "The crystal's relaxation began in space group Fd-3m with 14 atoms in the primitive cell, and didn't keep that symmetry."]}, "run_times": {"this_property": ["The learned potential PET-OMat, relaxations of a supercell with a vacancy (111 atoms, 1 defect position): 3.0 min on 16 vCPUs (AMD EPYC).", "r²SCAN+U relaxation in a fixed cell, 12 runs (2×2×2 k-mesh, spin-polarised): from 3.1 min (112 atoms, 6 steps) to 31 min (111 atoms, 33 steps) on 16 vCPUs (AMD EPYC), summing to 3.2 h.", "r²SCAN+U relaxation in a fixed cell (111 atoms, 2×2×2 k-mesh, spin-polarised, 10 steps): 77 min on 16 vCPUs (AMD EPYC).", "r²SCAN+U single point (28 atoms, 32 k-points, spin-polarised): 17 s on 4 vCPUs (AMD EPYC).", "r²SCAN+U single point, 3 runs (spin-polarised): from 10 s (28 atoms, 64 k-points) to 2.8 min (111 atoms, 16 k-points) on 16 vCPUs (AMD EPYC), summing to 5.6 min.", "Together these used 74 vCPU-hours.", "Its runs, timed or not, include those on the perfect crystal, but not any shared ones behind its element's energy."]}}